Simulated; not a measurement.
{"formula": "ZrSe3", "space_group": "P2_1/m", "property": "an insulator's gap by GW with its levels iterated, and r²SCAN's screening held", "method": {"name": "evGW₀, starting from the crystal as relaxed in r²SCAN+rVV10", "program": "VASP 6.6.1; our DFT code", "as_run": ["evGW₀, by VASP on top of our DFT code's G₀W₀, on the structure that r²SCAN+rVV10 relaxed in our DFT code, without spin–orbit coupling or phonons. The levels in G are iterated, while the orbitals and the screening stay r²SCAN's."], "by_quantity": ["band gap, least direct gap: evGW₀"], "in_general": "The quasiparticle levels are put back into the Green's function until they reproduce themselves, while the orbitals and the screening stay r²SCAN's. That suits s and p semiconductors, and fails where r²SCAN's bands are poor. Spin–orbit coupling and phonons are left out. On nine simple solids it missed measured gaps, with phonons' effect removed, by 0.1 eV on average and 0.4 at worst. Our DFT code calculates the first step and VASP the further cycles. Our own scripts extrapolate the first step in plane waves and k-points, add the cycles' change, and interpolate onto denser bands."}, "notes": ["evGW₀, by VASP on top of our DFT code's G₀W₀, on the structure that r²SCAN+rVV10 relaxed in our DFT code, without spin–orbit coupling or phonons. The levels in G are iterated, while the orbitals and the screening stay r²SCAN's."], "values": {"band_gap_by_evGW₀_in_eV": 1.4, "least_direct_gap_by_evGW₀_in_eV": 1.66}, "structure": {"cell": {"a": 5.438, "b": 3.762, "c": 9.494, "beta": 97.56}, "sites": [["Zr", "2e", 0.2144, 0.25, 0.3435], ["Se", "2e", 0.0445, 0.25, 0.8267], ["Se", "2e", 0.6141, 0.25, 0.8326], ["Se", "2e", 0.737, 0.25, 0.4456]], "relaxed_in": "r²SCAN+rVV10", "starting_structure": "a measured one from the Crystallography Open Database"}, "notes_on_the_results": {"notes": ["Band gap by evGW₀: 1.40 eV, indirect, from Γ to the zone-boundary point k = (0.5, 0, 0). The least direct gap is 1.66 eV, at the zone-boundary point k = (0, 0, 0.5). Here k is in the reciprocal axes of the conventional cell.", "Between the two edge states r²SCAN gives a gap of 0.63 eV, one step of GW from it gives 1.30 and evGW₀ gives 1.40.", "One step keeps only the share Z of the correction, 0.77 at the top and 0.77 at the bottom, and iterating the levels restores part of the rest.", "Convergence: the first step is our DFT code's, extrapolated in its k-mesh and basis, with a remainder that is fitted to higher cutoffs in small cells. What the cycles add to it is VASP's, on 16 k-points with the screening cut off at 100 eV. The numerical error is about ±0.08 eV, its largest part from the first step's extrapolations."], "on_the_method": {"caveats": ["The numerical error is about ±0.08 eV, its largest part from the first step's extrapolations."], "uncertainty_of_the_calculation": {"band gap": "0.08 eV"}}}, "run_times": {"this_calculation": ["Our DFT code, G₀W₀@r²SCAN quasiparticle energies with their ground state, 3 runs (8 atoms): from 4.1 min (40 k-points, 497 bands, 100 eV screening cutoff) to 12 min (72 k-points, 497 bands, 100 eV screening cutoff) on 16 vCPUs, summing to 24 min.", "Our DFT code, G₀W₀@r²SCAN quasiparticle energies with their ground state, 3 runs (8 atoms, 4 k-points): from 29 s (497 bands, 100 eV screening cutoff) to 3.9 min (987 bands, 165 eV screening cutoff) on 4 vCPUs (AMD EPYC), summing to 5.2 min.", "Our DFT code, r²SCAN+rVV10 single point with band energies, 2 runs (8 atoms, 120 k-points): 16 s (bands at 35 k-points) and 16 s (bands at 1 k-point) on 4 vCPUs (AMD EPYC)."]}}